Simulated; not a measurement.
{"formula": "VW2B2", "space_group": "P4/mbm", "property": "plasma frequency and Fermi velocity", "method": {"name": "r²SCAN", "program": "The DFT code and BoltzTraP2 26.3.1", "known_error": "In our tests on 28 metals, its plasma frequencies missed the measured ones by 13% in the median and were mostly too high, most of all in the magnets Fe and FeSn, at 1.7 and 2.6 times the measured."}, "notes": ["BoltzTraP2 interpolated the bands from 441 irreducible k-points. The sums over the Fermi surface are at 300 K, without spin–orbit coupling. The plasma frequency is Drude's, unscreened. All electrons are taken to have one mean free path λ, which isn't calculated. Correlations that make electrons heavier are left out."], "values": {"plasma_frequency_eV": 4.73, "rms_fermi_velocity_1e5_m_per_s": 4.81, "resistivity_times_mean_free_path_1e-16_ohm_m2": 11.5, "lowest_plasma_frequency_eV": 3.45, "highest_plasma_frequency_eV": 5.26, "resistivity_times_mean_free_path_along_best_axis_1e-16_ohm_m2": 9.66, "resistivity_times_mean_free_path_along_worst_axis_1e-16_ohm_m2": 19.0}, "structure": {"cell": {"a": 5.872, "c": 3.135}, "sites": [["V", "2a", 0, 0, 0], ["W", "4h", 0.1777, 0.6777, 0.5], ["B", "4g", 0.3857, 0.8857, 0]], "relaxed_in": "r²SCAN", "starting_structure": "a calculated one from the Open Quantum Materials Database"}, "ground_state": {"method": "r²SCAN", "program": "dft", "energy_above_hull_meV_per_atom": 0, "magnetic_order": "none"}, "notes_on_the_results": {"notes": ["The plasma frequency is 5.26 eV in the ab plane and 3.45 along c, with a root mean square of 4.73. On their own k-mesh, these sums have 0.40 states per eV and atom at the Fermi level.", "The resistivity times λ is 9.66 × 10⁻¹⁶ Ω m² in the ab plane and 19.0 along c, with a harmonic mean of 11.5."]}, "run_times": {"this_property": ["r²SCAN single point with band energies (10 atoms, 400 k-points, bands at 80 k-points): 14 s on 4 vCPUs (AMD EPYC).", "r²SCAN single point with band energies, 4 runs (10 atoms, 400 k-points): from 5 s (bands at 190 k-points) to 9 s (bands at 320 k-points) on 16 vCPUs (AMD EPYC), summing to 31 s.", "BoltzTraP2, band interpolation and Boltzmann transport, 3 runs (10 atoms): from 8 s (6 bands, 80 irreducible k-points) to 10 s (7 bands, 190 irreducible k-points) on 4 vCPUs (AMD EPYC), summing to 26 s.", "Together these used 11 vCPU-minutes."]}}